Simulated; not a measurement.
{"formula": "LaAgAu2Al2", "space_group": "P-3m1", "property": "Mössbauer parameters", "of": {"nucleus": "197Au"}, "method": {"name": "r²SCAN", "program": "dft", "known_error": "Those of linear gold(I) were 11 to 38% too small, and those of square-planar gold(III) up to 1.9 mm/s off, most of all where the measured one is near zero."}, "notes": ["Spin–orbit coupling is left out, which can move the gradients at and beside Au. In our tests it moved some heavy elements' by next to nothing, and Bi's in Bi₂Se₃ by over half.", "The line was fitted to shifts from −1.47 to +2.45 mm/s, so one outside that range may be further off."], "structure": {"cell": {"a": 4.428, "c": 7.26}, "sites": [["La", "1a", 0, 0, 0], ["Ag", "1b", 0, 0, 0.5], ["Au", "2d", "1/3", "2/3", 0.2811], ["Al", "2d", "1/3", "2/3", 0.6626]], "relaxed_in": "r²SCAN", "starting_structure": "a calculated one from the Alexandria database"}, "values": {"sites": {"Au": {"isomer_shift_mm_per_s": null, "quadrupole_splitting_mm_per_s": 0.72, "Vzz_1e21_V_per_m2": 6.77, "asymmetry": 0, "Vzz_axis": "along c (towards a neighbouring Al)"}}}, "ground_state": {"method": "r²SCAN", "program": "dft", "energy_above_hull_meV_per_atom": 68, "magnetic_order": "none"}, "notes_on_the_results": {"notes": ["The parameters are for atoms at rest. Velocities are for the γ ray of 77.3 keV. The splitting has the sign of eQVzz, for the ground level's tabulated quadrupole moment Q of +547 mb (Stone, IAEA, INDC(NDS)-0833, 2021).", "At Au the isomer shift comes out as +5.66 mm/s.", "By Löwdin's projections in the DFT code, Au's d orbitals hold 9.57 electrons, and dxy + dx²−y² − (dxz + dyz)/2 − dz² is −0.03, with z along the axis of Vzz. These counts move charge from anions to cations, so they compare only between sites with like neighbours, and to about 0.03 electron. A positive imbalance makes Vzz more positive, but uneven p orbitals, which aren't counted, often outweigh it.", "The isomer shift is against a source in Pt, from the density at the nucleus by a straight line that is fitted to the measured shifts of 12 sites. It misses those by nearly a fifth of their range, so the shift isn't given as a value."]}, "run_times": {"this_property": ["r²SCAN single point with electric field gradients (6 atoms, 3,600 k-points): 50 s on 4 vCPUs (Intel Xeon).", "r²SCAN single point with electric field gradients on a coarser k-mesh as a check (6 atoms, 1,944 k-points): 18 s on 4 vCPUs (Intel Xeon).", "r²SCAN single point (6 atoms, 847 k-points): 13 s on 4 vCPUs (AMD EPYC).", "Together these used 5.4 vCPU-minutes."]}}